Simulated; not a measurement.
{"formula": "PrP3O9·3H2O", "space_group": "P-6", "property": "effective masses", "method": {"name": "r²SCAN without spin–orbit coupling or phonons, as the bare bands' conductivity masses, averaged over each edge's carriers at 300 K", "program": "Our DFT code and BoltzTraP2 26.3.1"}, "notes": ["A carrier's mass is the harmonic mean over directions.", "The distance to the next band is the least at one k-point, among the states within 0.1 eV of the edge.", "Real 4f levels, which are left out, can lie within the gap, and then take the place of a band edge.", "The remaining notes are on the crystal's structure and ground state.", "Pr is calculated as trivalent, with its 4f electrons held in the core, so their moment and levels are left out. Its PAW file is pslibrary's, regenerated with an added f projector that was set by agreement with VASP.", "Pr's filled 4f level can really lie above the anions' bands, and narrow the gap greatly.", "The gap in r²SCAN is usually too narrow, unless a real 4f level lies inside it."], "caution": "Some of these results are doubtful; see the notes after them.", "values": {"electron_mass_mₑ": 0.54, "electron_masses_by_direction_mₑ": {"in the ab plane": 0.53, "along c": 0.56}, "electron_density_of_states_mass_mₑ": 0.53, "effective_density_of_conduction_states_at_300_K_per_cm3": 9.7e+18, "conduction_bottom_at": "Γ", "distance_to_the_next_conduction_band_eV": 1.26, "hole_mass_mₑ": 15, "hole_masses_by_direction_mₑ": {"in the ab plane": 15, "along c": 15}, "hole_density_of_states_mass_mₑ": 21, "effective_density_of_valence_states_at_300_K_per_cm3": 2.5e+21, "valence_top_at": "L", "distance_to_the_next_valence_band_eV": 0.08}, "structure": {"cell": {"a": 6.672, "c": 6.137}, "sites": [["Pr", "1a", 0, 0, 0], ["H", "6l", 0.0402, 0.4929, 0.1242], ["P", "3k", 0.386, 0.279, 0.5], ["O", "3j", 0.0325, 0.3999, 0], ["O", "3k", 0.476, 0.0974, 0.5], ["O", "6l", 0.2668, 0.2617, 0.2905]], "relaxed_in": "r²SCAN", "starting_structure": "a calculated one from the Materials Project"}, "ground_state": {"method": "r²SCAN", "program": "our DFT code", "energy_above_hull_meV_per_atom": 30, "magnetic_order_without_4f_moments": "none"}, "notes_on_the_results": {"notes": ["HSE06 puts the valence top at M, so the holes' masses may differ from these."], "on_the_method": {"known_error": "We have no test on bands as narrow as its holes', whose masses depend strongly on the functional, and whose real carriers often hop as small polarons."}}, "run_times": {"this_property": ["Our DFT code, r²SCAN single point with band energies, 3 runs (22 atoms, 4×4×4 k-mesh): from 12 s (bands at 1 k-point) to 31 s (bands at 27 k-points) on 4 vCPUs (AMD EPYC), summing to 63 s.", "Our DFT code, r²SCAN single point with band energies, 3 runs (22 atoms, 4×4×4 k-mesh): from 16 s to 33 s (both of those: bands at 320 k-points) on 16 vCPUs (AMD EPYC), summing to 71 s.", "BoltzTraP2, band interpolation and Boltzmann transport (22 atoms, 5 bands, 165 irreducible k-points): 4 s on 4 vCPUs (AMD EPYC).", "Together these used 23 vCPU-minutes."]}}